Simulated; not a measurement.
{"formula": "C14H14N4O6", "space_group": "P-1", "property": "relaxed structure and formation energy", "method": {"name": "r²SCAN+rVV10", "program": "dft", "known_error": "On molecular and organic crystals with hydrogen in our tests, none with a Hubbard U, it put 14 formation energies 0.1 eV per atom below their measured enthalpies, and made volumes 5% too small, on average. Its competing phases and elements may have used any of our builds. Put on one zero, their energies agreed within 0.13 meV per atom in nine of ten, but about one magnetic run in fifty ended in another state."}, "notes": ["A learned potential took the relaxation's first steps, and DFT finished it. No distortion of lower symmetry was looked for, except any that an order of spins or orbitals brings, so the crystal may be unstable against one.", "The hull is built from a list of measured and predicted phases of these elements, in the same method. Most of those were relaxed by a learned potential and then loosely by DFT, which in a few left the potential's cell as it was.", "The formation energy leaves out zero-point energy, which matters with so much hydrogen, and in our tests those of compounds rich in N–H bonds lay 0.06 to 0.19 eV per atom below their measured enthalpies.", "The cohesive energy is relative to free atoms, and not to free molecules.", "An organic compound can lie far above the hull and still keep, since its bonds change only over high barriers.", "The groups are judged by their atoms' distances, and leave out bonds to metals.", "A label such as C1 counts that element's sites, in the structure's order.", "The formation energy is relative to graphite, H₂ molecules, O₂ molecules and N₂ molecules.", "Our list of phases has no other structure of this formula, so none was compared.", "In a crystal of molecules, the gap in r²SCAN+rVV10 was typically 35 to 45% narrower than by G₀W₀ in our tests."], "structure": {"cell": {"a": 3.597, "b": 7.402, "c": 12.347, "alpha": 86.08, "beta": 88.9, "gamma": 82.75}, "sites": [["C", "2i", -0.003, 0.3657, 0.2245], ["C", "2i", 0.0692, 0.7078, 0.289], ["C", "2i", 0.0693, 0.423, 0.6421], ["C", "2i", 0.1293, 0.4918, 0.1506], ["C", "2i", 0.1674, 0.6653, 0.1832], ["C", "2i", 0.2995, 0.8041, 0.1014], ["C", "2i", 0.4503, 0.9301, 0.5467], ["H", "2i", 0.0385, 0.7714, 0.7947], ["H", "2i", 0.0951, 0.8387, 0.3201], ["H", "2i", 0.1665, 0.3952, 0.5608], ["H", "2i", 0.2006, 0.6887, 0.6122], ["H", "2i", 0.2065, 0.4542, 0.0693], ["H", "2i", 0.4334, 0.9665, 0.2211], ["H", "2i", 0.4925, 0.9514, 0.913], ["O", "2i", 0.3115, 0.7923, 0.517], ["O", "2i", 0.2962, 0.777, 0.0035], ["O", "2i", 0.4895, 0.0405, 0.3576], ["N", "2i", 0.099, 0.5891, 0.6747], ["N", "2i", 0.4112, 0.9518, 0.1401]], "relaxed_in": "r²SCAN+rVV10", "before_relaxation": {"source": "a measured one from the Crystallography Open Database", "space_group": "P-1", "cell": {"a": 3.671, "b": 7.603, "c": 12.478, "alpha": 85.52, "beta": 88.19, "gamma": 84.25}, "sites": [["C", "2i", 0.0027, 0.3686, 0.2243], ["C", "2i", 0.0647, 0.703, 0.287], ["C", "2i", 0.0715, 0.4286, 0.6445], ["C", "2i", 0.1354, 0.4942, 0.1502], ["C", "2i", 0.1683, 0.6642, 0.1821], ["C", "2i", 0.3034, 0.8021, 0.1012], ["C", "2i", 0.4464, 0.9359, 0.5482], ["H", "2i", 0.0293, 0.7671, 0.7956], ["H", "2i", 0.0869, 0.8309, 0.3182], ["H", "2i", 0.168, 0.4035, 0.5632], ["H", "2i", 0.2082, 0.7078, 0.6012], ["H", "2i", 0.2145, 0.4599, 0.0696], ["H", "2i", 0.4315, 0.9596, 0.2195], ["H", "2i", 0.493, 0.9548, 0.9133], ["O", "2i", 0.2978, 0.8002, 0.5209], ["O", "2i", 0.3067, 0.7769, 0.0044], ["O", "2i", 0.4959, 0.0321, 0.3596], ["N", "2i", 0.0981, 0.5919, 0.6753], ["N", "2i", 0.4119, 0.9474, 0.1396]]}}, "values": {"formation_energy_eV_per_atom": -0.388, "energy_above_hull_meV_per_atom": 183, "cohesive_energy_eV_per_atom": 5.04, "band_gap_eV": 2.22, "gap_is_direct": false, "least_direct_gap_eV": 2.28, "density_g_per_cm3": 1.71, "volume_Å3_per_atom": 8.56, "magnetic_order": "none", "covalent_groups_of_non_metals_per_formula_unit": {"C6H7N2O": 2, "C2O4": 1}, "dimensions_of_bonding": 0, "is_polar": false, "nearest_neighbours_Å": {"H–N": 1.02, "C–H": 1.08, "C–O": 1.24, "C–C": 1.38}, "neighbours": {"C1 and C3": "1 H at 1.08 Å, 1 N at 1.34 Å and 1 C at 1.38 Å (N–C–C 120 to 121°)", "C2 and C4": "1 H at 1.08 Å and 2 C at 1.38 to 1.40 Å (C–C–C 119°)", "C5": "3 C (1 at 1.39, 1 at 1.40 and 1 at 1.50 Å)", "C6": "1 O at 1.24 Å, 1 N at 1.33 Å (O–C–N 124°) and 1 C at 1.50 Å", "C7": "2 O at 1.24 and 1.27 Å (125° apart) and 1 C at 1.56 Å", "H1, H2, H3 and H5": "1 C at 1.08 Å", "H4": "1 N at 1.12 Å, facing 1 O at 1.44 Å (N–H···O 169°)", "H6 and H7": "1 N at 1.02 to 1.03 Å, facing 1 O at 1.83 to 1.85 Å (N–H···O 168 to 177°)", "O1, O2 and O3": "1 C at 1.24 to 1.27 Å", "N1": "1 H at 1.12 Å and 2 C at 1.34 Å (C–N–C 122°)", "N2": "2 H at 1.02 and 1.03 Å (118° apart) and 1 C at 1.33 Å"}, "lowest_mixture_of_other_formulas": [{"formula": "NH4CH2O2N", "space_group": "Ibam", "share_of_atoms": 0.434, "formation_energy_eV_per_atom": -0.731, "structure_is_from": "the Materials Project"}, {"formula": "C", "share_of_atoms": 0.303}, {"formula": "NH4HCO3", "space_group": "Pccn", "share_of_atoms": 0.263, "formation_energy_eV_per_atom": -0.965, "structure_is_from": "the Materials Project"}], "energy_above_that_mixture_meV_per_atom": 183}, "measured": ["Measured at 100 K: a = 3.671 Å, b = 7.603 Å, c = 12.478 Å, α = 85.52°, β = 88.19° and γ = 84.25° (Schmidtmann et al., The journal of physical chemistry. A, 2009; COD 1516360). The relaxed volume is 5.8% smaller. In the measured cell, the relaxed fractional coordinates put every atom but H within 0.10 Å of its measured place, and every H within 0.20 Å. A measured place of H is often rough, above all where it was found with X-rays, which hardly see H and put it too near the atom that it is bonded to.", "Measured: volume 9.09 Å³/atom (100 K, diffraction).", "Measured: volume 9.12 Å³/atom (100 K, diffraction)."], "notes_on_the_results": {"notes": ["Its volume ends 6% smaller than in the measured structure from which it began. The calculation leaves out thermal and zero-point expansion.", "The strongest bonds, judged by their lengths, form separate C₆H₇ON₂ and C₂O₄ groups, and the shortest contact between those is H–O at 1.44 Å. Between atoms other than H it is O–N at 2.54 Å.", "No moments survive from a start with parallel spins.", "The band gap is indirect, from the zone-boundary point k = (0, 0.5, 0.5) to the zone-boundary point k = (0.5, 0.5, 0.5). The least direct gap lies at the zone-boundary point k = (0.5, 0.5, 0.5). Here k is in the reciprocal axes of the conventional cell."]}, "run_times": {"relaxation_and_ground_state": ["The learned potential PET-MAD, first guess at the structure, which DFT may not use (38 atoms): 23 s on 4 vCPUs (Intel Xeon).", "r²SCAN+rVV10 single point (38 atoms, 30 k-points, spin-polarised): 15 s on 16 vCPUs (Intel Xeon).", "r²SCAN+rVV10 relaxation, 3 runs (38 atoms): from 9 s (30 k-points, 2 steps) to 42 s (30 k-points, 14 steps) on 16 vCPUs (Intel Xeon), summing to 78 s.", "r²SCAN+rVV10 single point with band energies, 2 runs (38 atoms, 30 k-points): 17 s (bands at 45 k-points) and 33 s (bands at 139 k-points) on 16 vCPUs (Intel Xeon).", "Together these used 40 vCPU-minutes."]}}